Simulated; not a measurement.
{"formula": "EuCdPb", "space_group": "P6_3mc", "property": "dilute substitutional solute", "of": {"solute": "Sn"}, "method": {"name": "r²SCAN supercell, relaxed in a fixed cell and corrected for its strain", "program": "dft", "known_error": "In pure non-magnetic metals, plain r²SCAN missed 22 measured heats of solution by 0.13 eV on average and up to 0.5, 32 changes of volume by 0.6 Å³ and up to 3.8, with transition metals' the worst, and 18 bindings with a vacancy by 0.07 eV and up to 0.2, and all three heats at saturation were 0.3 to 0.7 eV too high; no compound was checked; no magnet was checked in this functional."}, "notes": ["One atom of Sn took the place of one of Pb or Cd or Eu in a ferromagnetic supercell of 48 atoms that repeats every 10.0 Å, and the atoms were relaxed in the fixed cell. Each of three unlike sites was calculated.", "The values leave out spin–orbit coupling.", "The remaining notes are on the crystal's structure and ground state.", "r²SCAN puts Eu's filled 4f levels too high, which narrows the gap of a compound of divalent Eu or closes it, and its volume can be 5% too small.", "r²SCAN can choose the wrong magnetic order in a metal."], "caution": "The crystal's structure or ground state is in some doubt; see the notes after the results.", "structure": {"cell": {"a": 5.025, "c": 7.967}, "sites": [["Eu", "2a", 0, 0, 0], ["Cd", "2b", "1/3", "2/3", 0.2009], ["Pb", "2b", "1/3", "2/3", 0.7917]], "relaxed_in": "r²SCAN", "starting_structure": "a calculated one from the Materials Project"}, "values": {"replaces": "Pb", "heat_of_solution_from_its_element_eV": -1.0, "chemical_potential_of_the_replaced_atom_for_that_heat_from_its_element_eV": -0.78, "heat_of_solution_at_saturation_eV": 0.02, "change_of_volume_Å3_per_solute_atom": -4.3}, "ground_state": {"method": "r²SCAN", "program": "dft", "energy_above_hull_meV_per_atom": 0, "magnetic_order": "ferromagnetic", "kind_of_order_is_decided_in_this_method": false}, "notes_on_the_results": {"notes": ["Its heat of solution on Pb is −1.00 eV, counted from grey Sn (space group Fd-3m), so dissolving it gives off heat. That is for the growth of the host that favours the solute most, with a chemical potential, counted from the element at 0 K, of −0.78 eV for Pb, in equilibrium with solid EuCd₂ from the Materials Project and solid Eu₂CdPb from the Materials Project. The heat would be 0.42 eV on Cd and 0.86 eV on Eu, in the growth that favours each. So those differences needn't be site preferences. The Sn prefers the site of Pb to that of Cd by 1.50 eV where the host is grown poorest in Pb, the site of Pb to that of Cd by 0.92 eV where it is poorest in Cd, and the site of Pb to that of Cd by 1.04 eV where it is poorest in Eu. At saturation the heat on Pb is 0.02 eV, with chemical potentials, counted from the elements at 0 K, of −0.51 eV for Sn and −0.28 eV for Pb, in equilibrium with solid EuCdSn from the Materials Project. With little or no cost even then, it may dissolve far beyond the dilute limit, or form a compound that isn't listed. r²SCAN puts grey tin about 0.1 eV too low beside the metal, which raises a heat that is counted from it.", "With the Sn on Pb, relaxing moves the nearest atoms: 4 Cd by 0.04 Å inwards; 3 Eu by 0.01 Å inwards. The Sn stays on the site, and as nearest neighbours has 4 Cd at 2.95 to 3.22 Å and 3 Eu at 3.34 Å. By the cell's stress and the host's bulk modulus, each atom of Sn would shrink the crystal by 4.3 Å³, or 15% of a mean atom's volume. The Sn has next to no moment. It leaves the crystal's net moment as it is.", "On Cd the Sn would change the volume by +8.4 Å³, and has 4 Pb at 3.06 to 3.52 Å and 3 Eu at 3.33 Å. On Eu it would change the volume by −1.0 Å³, and has 6 Cd at 3.19 to 3.81 Å, 6 Pb at 3.33 to 3.73 Å and 1 Eu at 3.82 Å.", "No site between the atoms was calculated. Each cell was relaxed again after the Sn had been pushed 0.3 Å off its place, so that no symmetry could hold it. That gained no more than 0.02 eV. A lower form may still have been missed. Zero-point motion and the entropy of vibrations are left out.", "The remaining notes are on the crystal's structure and ground state.", "Learned potentials relaxed some other structures of this formula and put them higher, and DFT didn't calculate them, so one may still be lower.", "The magnetic order is undecided, since the lowest states are too close to rank with confidence.", "Spin–orbit coupling takes the ground state's density of states at the Fermi level from 0.13 to 0.20 per eV per atom."]}, "run_times": {"this_property": ["Choice of a supercell: 3 s on 16 vCPUs (AMD EPYC).", "r²SCAN single point, 3 runs (6 atoms, 1,152 k-points, spin-polarised): 56 to 67 s each on 4 vCPUs (Intel Xeon), summing to 3.0 min.", "r²SCAN single point, 3 runs (48 atoms, 144 k-points, spin-polarised): 4.0 to 5.1 min each on 16 vCPUs (AMD EPYC), summing to 13 min.", "r²SCAN relaxation in a fixed cell, 9 runs (48 atoms, 18 k-points, spin-polarised): from 1.9 min (6 steps) to 5.6 min (5 steps) on 16 vCPUs, summing to 28 min.", "Together these used 11 vCPU-hours.", "Its runs, timed or not, include those on the perfect crystal, but not any shared ones behind its elements' energies and its competing phases."]}}